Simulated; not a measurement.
{"material": "amorphous Ge₄₂Se₅₈", "family": "infrared chalcogenide glasses", "design": {"base": "Ge", "second": "Se", "second_percent": 58, "third": null, "third_percent": 0, "fourth": null, "fourth_percent": 0}, "nominal_atomic_percent": {"Ge": 42.0, "Se": 58.0}, "method": "One cell of this glass, which learned potentials quenched from the melt and DFT then relaxed. One cell's values scatter about the glass's. The melts were cooled under a load, which was chosen to bring six trial glasses near their measured densities. So fast a quench leaves more disorder than a real glass has, and the composition may really crystallise or unmix. VASP then calculated the cells in r²SCAN+rVV10 at one k-point, without spin. A learned potential proposes how the ions follow a strain or a field, and directions in which it slides are pinned. That can leave one cell's modulus a fifth too high. The moduli are Voigt's averages, an upper bound. Neighbours are counted within 0.4 Å of the sum of their covalent radii but not across four-membered rings, and their means are over the atoms. The mean bond length averages each kind of bond's median. The formation energy is from the elements' crystals and molecules, with no correction. The electrons' responses are plain r²SCAN's. The spectrum is of independent electrons on a finer mesh, with the empty bands raised by HSE06's shift. Tauc's line is fitted where α is 100,000 to 400,000 per cm. The index is at 1550 nm, from that spectrum alone. The index leaves out the defects' absorption, below the Tauc gap or under 0.25 eV in r²SCAN. A nearly gapless cell's index can be a fifth from the others'.", "check_against_measurements": {"summary": "Against measurements on chalcogenide films and glasses, this method's mean error, and its root-mean-square error in a change, were: density 3% low and 4% (32 cases, and 1 with no value); Young's modulus 14% low and 20% (32 cases); index 7% high and 11% (18 cases); dielectric constant κ 4% high and 24% (8 cases, and 2 with no value); Tauc gap 22% low and 29% (27 cases). Over amorphous materials of all sorts, they were 1% high and 2% for 50 bond lengths, and 1% high and 13% for 53 coordination numbers. Between like materials the Tauc gap did no better than predicting no change. There were too few cases to judge dielectric constant κ. No formation energy or thermal conductivity was compared.", "properties": {"density": {"bar": "met", "least_change_taken_as_resolved": "10%"}, "Young's modulus": {"bar": "missed, with an error in a change of 20%, against a bar of 13% and 44% for predicting no change", "least_change_taken_as_resolved": "22%"}, "refractive index": {"bar": "missed, with an error in a change of 11%, against a bar of 3.5% and 22% for predicting no change", "least_change_taken_as_resolved": "13%"}, "mean bond length": {"bar": "missed, with an error in a change of 2.7% among films, against a bar of 2% and 22% for predicting no change", "least_change_taken_as_resolved": "4%"}, "mean coordination number": {"bar": "missed, with an error in a change of 13% (15% among films), against a bar of 10% and 69% for predicting no change", "least_change_taken_as_resolved": "17%"}}, "failed": {"Tauc gap, between like materials": "an error in a change of 29%, against a bar of 9% and 24% for predicting no change"}}, "atoms_in_the_cell": {"Ge": 42, "Se": 58}, "density_g_per_cm3": 4.462, "youngs_modulus_gpa": 21.517, "mean_coordination": 2.82, "mean_bond_length_angstrom": 2.428, "formation_energy_ev_per_atom": -0.168, "static_dielectric_constant": 13.382, "refractive_index": 2.85, "tauc_gap_ev": 1.256, "bulk_modulus_gpa": 16.074, "shear_modulus_gpa": 8.425, "electronic_dielectric_constant": 7.756, "hse06_gap_between_levels_at_gamma_ev": 1.371, "failures": [], "structure_from_the_learned_potential": {"cubic_cell_side_angstrom": 14.013, "positions_angstrom": {"Ge": [[6.62, 2.96, 7.988], [13.634, 0.071, 2.629], [3.122, 6.674, 5.661], [7.428, 0.706, 13.242], [1.605, 11.509, 9.68], [11.704, 0.149, 10.495], [8.852, 13.347, 2.043], [8.504, 3.272, 0.612], [10.19, 10.404, 3.611], [3.989, 3.21, 10.171], [4.92, 9.041, 12.689], [11.386, 5.577, 3.35], [10.129, 2.773, 8.792], [5.577, 4.664, 2.201], [3.68, 4.065, 6.699], [4.428, 10.028, 6.287], [2.46, 13.768, 10.77], [9.949, 12.222, 5.416], [13.411, 9.377, 11.529], [12.135, 6.606, 9.256], [0.288, 5.692, 13.077], [1.059, 2.243, 12.169], [12.958, 10.454, 1.073], [5.599, 10.437, 9.779], [0.07, 3.683, 4.363], [5.744, 1.546, 2.505], [10.045, 6.863, 6.706], [8.289, 13.489, 9.697], [12.4, 4.515, 11.877], [1.778, 9.872, 4.402], [2.646, 0.648, 4.676], [11.824, 2.289, 2.446], [9.898, 7.013, 10.39], [0.721, 11.942, 5.734], [1.78, 8.303, 0.215], [5.619, 12.086, 11.608], [8.888, 8.269, 3.325], [7.472, 7.481, 0.702], [5.74, 6.077, 8.751], [2.278, 5.564, 2.668], [11.512, 12.913, 7.443], [7.888, 9.865, 7.181]], "Se": [[7.581, 3.039, 2.972], [6.671, 5.363, 0.046], [1.373, 10.433, 1.041], [4.744, 11.679, 7.986], [12.326, 6.365, 6.858], [9.479, 1.384, 10.85], [10.133, 4.982, 11.86], [4.949, 1.315, 4.73], [6.202, 8.409, 6.285], [2.085, 13.638, 2.659], [4.02, 11.011, 4.232], [10.435, 12.098, 9.48], [4.885, 0.176, 10.877], [7.892, 12.442, 12.199], [9.141, 6.119, 4.572], [6.652, 4.013, 10.111], [11.897, 9.1, 13.32], [6.588, 8.287, 2.75], [3.99, 7.464, 0.177], [2.41, 13.415, 6.66], [13.581, 11.645, 7.854], [2.19, 4.266, 12.833], [4.459, 2.743, 1.013], [7.812, 9.681, 9.529], [12.924, 13.122, 4.743], [0.186, 11.549, 11.674], [1.107, 2.146, 5.78], [12.62, 12.738, 0.824], [8.443, 1.678, 7.289], [1.89, 0.269, 13.096], [10.14, 9.232, 6.782], [4.504, 1.879, 8.003], [6.153, 4.782, 6.512], [12.374, 9.48, 3.179], [7.683, 12.002, 6.238], [9.263, 11.101, 1.493], [9.488, 0.211, 4.132], [6.455, 13.486, 1.505], [10.698, 4.295, 1.303], [4.313, 11.232, 13.389], [3.445, 7.606, 3.434], [7.274, 8.816, 12.762], [0.801, 5.978, 4.665], [11.721, 3.448, 4.786], [13.54, 4.73, 9.83], [9.718, 0.71, 0.339], [13.206, 8.746, 9.283], [4.145, 8.696, 10.458], [0.353, 6.731, 1.304], [1.222, 7.73, 11.927], [12.762, 2.34, 12.745], [8.777, 5.893, 8.41], [1.441, 1.81, 9.85], [0.122, 3.338, 2.056], [2.377, 8.877, 6.791], [9.786, 7.586, 1.215], [3.232, 5.247, 8.902], [12.045, 1.18, 8.119]]}}, "structure_relaxed_by_dft": {"cubic_cell_side_angstrom": 14.161, "positions_angstrom": {"Ge": [[6.807, 3.03, 8.066], [13.67, 14.152, 3.057], [2.973, 6.531, 5.732], [7.689, 0.698, 13.029], [1.86, 11.65, 10.048], [11.798, 0.049, 11.072], [8.762, 13.471, 2.048], [8.525, 3.143, 0.503], [10.264, 10.659, 3.549], [4.204, 3.241, 10.284], [5.034, 8.987, 12.798], [11.409, 5.58, 3.196], [10.158, 2.818, 9.177], [5.672, 4.642, 2.115], [3.758, 4.061, 6.802], [4.444, 9.944, 6.361], [2.519, 13.995, 11.018], [9.961, 12.355, 5.491], [13.565, 9.618, 11.666], [12.269, 6.919, 9.251], [0.289, 5.882, 13.15], [1.072, 2.423, 12.253], [13.087, 10.601, 1.091], [5.609, 10.514, 9.838], [14.083, 3.641, 4.278], [5.77, 1.514, 2.411], [10.156, 7.035, 6.648], [8.566, 13.216, 9.904], [12.553, 4.784, 11.909], [1.647, 9.98, 4.751], [2.646, 0.715, 4.658], [11.858, 2.228, 2.339], [9.98, 7.252, 10.281], [0.911, 12.06, 6.159], [1.848, 8.455, 0.226], [5.629, 12.131, 11.716], [8.977, 8.484, 3.265], [7.607, 7.488, 0.648], [5.927, 6.15, 8.796], [2.256, 5.505, 2.622], [11.754, 13.056, 7.847], [7.874, 10.025, 7.042]], "Se": [[7.654, 2.956, 2.878], [6.731, 5.401, 14.125], [1.366, 10.544, 1.13], [4.687, 11.66, 8.009], [12.483, 6.68, 6.85], [9.459, 1.226, 11.144], [10.343, 5.512, 12.032], [4.846, 1.667, 4.611], [6.279, 8.378, 6.347], [1.985, 13.712, 2.766], [3.939, 10.951, 4.343], [10.786, 12.072, 10.07], [4.964, 0.156, 11.21], [7.942, 12.382, 12.315], [9.238, 6.307, 4.528], [6.907, 4.1, 10.182], [12.036, 9.296, 13.427], [6.664, 8.364, 2.624], [4.038, 7.491, 0.196], [2.618, 13.714, 6.702], [14.154, 12.143, 8.415], [2.18, 4.437, 12.955], [4.635, 2.732, 0.79], [7.896, 10.029, 9.431], [13.088, 12.937, 5.121], [0.269, 11.746, 11.94], [0.972, 2.123, 5.712], [12.734, 12.903, 1.072], [8.689, 1.831, 7.404], [1.836, 0.471, 13.284], [10.178, 9.404, 6.79], [4.735, 1.872, 8.162], [6.22, 4.813, 6.541], [12.38, 9.511, 3.084], [7.52, 11.951, 5.783], [9.26, 11.259, 1.43], [9.586, 0.16, 4.064], [6.372, 13.496, 1.685], [10.648, 4.252, 1.196], [4.388, 11.171, 13.494], [3.491, 7.441, 3.582], [7.383, 8.736, 12.785], [0.701, 5.926, 4.577], [11.719, 3.438, 4.686], [13.637, 5.019, 9.836], [9.753, 0.654, 0.342], [13.333, 9.074, 9.385], [4.323, 8.632, 10.546], [0.402, 6.839, 1.245], [1.241, 7.932, 12.067], [12.881, 2.561, 12.69], [8.972, 5.936, 8.337], [1.635, 1.904, 9.98], [14.151, 3.369, 1.949], [2.422, 8.775, 6.974], [9.906, 7.676, 1.191], [3.416, 5.281, 9.007], [12.13, 1.239, 8.778]]}}, "run_times": ["melt and quench on a learned NEP in LAMMPS, and an anneal on PET-MAD-S 1.6, 6 runs (100 atoms): 879 to 1,271 s each on 4 vCPUs (AMD EPYC).", "r²SCAN+rVV10 relaxation in VASP, 6 runs (100 atoms): 599 to 1,491 s each on 16 vCPUs (AMD EPYC, Intel Xeon).", "r²SCAN response to a field in VASP, 4 runs (100 atoms): 952 to 1,137 s each on 16 vCPUs (Intel Xeon).", "r²SCAN+rVV10 force constants in VASP, 4 runs (100 atoms): 426 to 960 s each on 16 vCPUs (AMD EPYC, Intel Xeon).", "r²SCAN+rVV10 elastic constants in VASP, 6 runs (100 atoms): 595 to 1,159 s each on 16 vCPUs (AMD EPYC, Intel Xeon).", "HSE06 levels in VASP, 4 runs (100 atoms): 144 to 221 s each on 16 vCPUs (AMD EPYC, Intel Xeon).", "r²SCAN optical spectrum in VASP, 4 runs (100 atoms): 330 to 411 s each on 16 vCPUs (Intel Xeon)."]}